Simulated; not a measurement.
{"step": "MoCl* → Mo* + Cl*", "face": "tetragonal MoSi₂(110)", "about": "Part of a network of reactions for the thermal atomic layer deposition of MoSi2 on itself. The slab was cut from the crystal at rev-vdW-DF2's lattice (a = 3.215, c = 7.867 Å), and is 6.8 Å thick, with its lowest 50% of atoms held and Mo and Si outermost. In rev-vdW-DF2 its surface energy is 8% above that of the lowest face that was tried, (112), at chemical potentials midway between those of the film's equilibria with its two neighbouring solids. In rev-vdW-DF2's tests of this slab with Cl, CO and an adatom, a finer k-mesh than the energies' moved an energy of adsorption by up to 0.005 eV (0.2%), a wider cell (where the site was the same) by 0.007 eV (0.3%), and more held layers by 0.04 eV (2.1%), where the percentages are of those energies' mean size. The film is taken to be this form of the crystal, though it may grow in another, or be amorphous.", "method": "Plane-wave PAW DFT in our DFT code. rev-vdW-DF2 made the structures and vibrations, from starts that learned potentials proposed, and r²SCAN+rVV10, optB88-vdW and RPBE are single points on those structures. optB88-vdW is close kin to rev-vdW-DF2, so their agreement shows little, and RPBE has no dispersion, so it binds large fragments too weakly. A star marks what is adsorbed. Each fragment is alone in its cell on a clean face, where a film that grows is crowded and rough. Energies are electronic, with no zero-point energy unless they say so. The slab is Mo28Si56, with its lowest 42 atoms held, in a cell of 1.25 nm² by 22.5 Å, with a dipole correction. Its k-mesh is 2×2 shifted for structures and 3×3 for energies, which are extrapolated from a Gaussian smearing of 0.2 eV. Each energy had a search for lower electronic states. rev-vdW-DF2's also tested for a magnet, and the other methods have spin only where it found one. Wavenumbers are with the slab held still, so by the reduced mass the stretch of a bond to one of its atoms is too low, by up to about half where that atom is much the lighter. Reactants and products are each at their lowest found, and apart, from runs that aren't among those timed here. Atoms count as bonded within 1.22 times the sum of their covalent radii plus 0.1 Å, and hollows of different stacking aren't told apart.", "search": "The learned potential PET-MAD began 18 scans and 40 guesses with the bonds half made, and refined the lowest, which it also tried at 24 other places. Another learned potential climbed from 32 copies of the lowest tops. DFT tried 1 of the lowest paths, and a lower one may exist. Moves between sites and conformers are taken to be faster than the step. One calculator jumped between all these structures, which is the likely cause of any warning on its trajectory's energy.", "known_errors": ["Against 15 barriers of small molecules on Ru, Rh, Ir and NiAl, derived from measurements (three are those of functionals that match molecular beams, one of them RPBE), the mean absolute error was 0.41 eV (46% of the mean size) in rev-vdW-DF2, 0.50 (55%) in r²SCAN+rVV10, 0.35 (39%) in optB88-vdW and 0.16 (18%) in RPBE. On average rev-vdW-DF2 put the 7 from the gas 0.56 eV (77%) too low, the 5 splittings on the surface 0.29 eV (31%) too low and the 3 recombinations 0.28 eV (22%) too high. In rev-vdW-DF2, 29 differences between them of over 0.2 eV (0.87 on average) were 58% off, and 86% had the right sign. So rev-vdW-DF2 missed our pass mark (0.2 eV and 25%, with differences under 50% off and 85% right in sign). RPBE met it. Trends between faces are barely tested. No measured case had a halogen, a precursor or a large ligand, or was on Mo or a silicide.", "In all 26 whole reactions that were checked against tabulated enthalpies (of metal halides, carbonyls and RuO₄), all four methods put the way from the gaseous precursor to the film too far uphill, by a mean 1.6 to 1.9 eV a molecule (47% to 57% of the mean size). Their spread doesn't show this error, and how it's shared among the steps is unknown.", "A random 162 steps were searched again on PET-MAD alone, about three times as hard and from another seed. In rev-vdW-DF2 its top was over 0.1 eV lower (about 14% of a typical barrier) in 24, and that much higher in 11. Only 10 of the lower ones were converged saddles that lead to the products, and those were at most 0.5 eV lower.", "As a test of the program alone, VASP made r²SCAN+rVV10 single points on the same structures for 1099 steps of smaller fragments without spin. Its barriers differed from our DFT code's by a mean 0.004 eV (0.6% of their mean size), and by at most 0.03."], "outcome": "The top is a saddle that was converged on DFT's forces, with a negative curvature along its mode. DFT relaxations from its two sides gave the structures before and after it. Those could stop at 0.05 eV/Å, so either may be a shelf and no true minimum.", "top_above_the_reactants_eV": {"rev-vdW-DF2": 0.84, "r²SCAN+rVV10": 0.96, "optB88-vdW": 0.85, "RPBE": 1.07, "range": "0.23 eV, 25% of their mean size (0.12 eV without RPBE)"}, "reaction_energy_eV": {"rev-vdW-DF2": 0.68, "r²SCAN+rVV10": 0.81, "optB88-vdW": 0.68, "RPBE": 0.89, "range": "0.21 eV, 27% of their mean size (0.13 eV without RPBE)", "signs": "agree"}, "rates": {"about": "By transition-state theory, at kT/h over the highest in free energy of the top and the two sides, with no tunnelling, diffusion or count of equivalent paths. Where two fragments meet, a constant is per site, and is to be multiplied by both coverages. The adsorbate's atoms vibrate harmonically on a rigid slab, with imaginary modes and those under 50 cm⁻¹ raised to that, which understates the entropy of what is loosely bound.", "°C": [200, 300, 400], "forward": {"rev-vdW-DF2_zero_point_change_to_the_top_eV": -0.01, "rev-vdW-DF2_prefactor_over_the_top_at_300_°C_per_s": "1.9e+12", "log10_rate_constant_per_s": {"rev-vdW-DF2": [3.5, 5.0, 6.1], "r²SCAN+rVV10": [2.2, 4.0, 5.2], "optB88-vdW": [3.4, 4.9, 6.0], "RPBE": [1.0, 3.0, 4.4], "range": [2.5, 2.0, 1.7], "range_without_RPBE": [1.3, 1.0, 0.9]}}, "backward": {"rev-vdW-DF2_zero_point_change_to_the_top_eV": -0.01, "rev-vdW-DF2_prefactor_over_the_top_at_300_°C_per_s": "2.8e+12", "log10_rate_constant_per_s": {"rev-vdW-DF2": [10.8, 11.1, 11.3], "r²SCAN+rVV10": [10.9, 11.2, 11.4], "optB88-vdW": [10.7, 11.1, 11.3], "RPBE": [10.6, 10.9, 11.1], "range": [0.3, 0.3, 0.3], "range_without_RPBE": [0.2, 0.1, 0.1]}}}, "in_rev-vdW-DF2": {"apart": {"MoCl*": "Mo to 2 Mo and 2 Si", "Mo*": "Mo to 2 Mo and 2 Si", "Cl*": "Cl to 1 Mo"}, "along_the_path": {"before": {"eV_against_the_top_on_the_structures_mesh": -0.66, "parting_Mo1–Cl2_Å": 2.3, "bonded": "Mo to 1 Mo and 3 Si"}, "top": {"eV_against_the_top_on_the_structures_mesh": 0.0, "parting_Mo1–Cl2_Å": 3.49, "bonded": "Mo to 2 Mo and 2 Si; Cl to 1 Mo"}, "after": {"eV_against_the_top_on_the_structures_mesh": -0.03, "parting_Mo1–Cl2_Å": 4.27, "bonded": "Mo to 2 Mo and 2 Si; Cl to 1 Mo"}}, "at_the_top": {"bonds_to_the_slab_Å": {"Mo1–Si(s)": [2.33, 2.34], "Mo1–Mo(s)": [2.44, 3.24], "Cl2–Mo(s)": [2.49]}, "bader_charge_e": -0.64, "bader_charges_e": {"Mo1": -0.02, "Cl2": -0.62}, "work_function_eV": {"clean": 4.45, "with_it": 4.55}, "d_band_centre_of_the_bonded_atoms_when_clean_eV": -0.11, "largest_move_of_a_slab_atom_Å": 0.27, "wavenumbers_cm-1": "25i 67 102 149 226 237", "structure_Å": "Mo1 0.00 0.00 1.68; Cl2 -2.50 -2.32 2.41; Si(s) -1.34 -0.73 -0.08; Si(s) 0.62 1.60 0.09; Mo(s) 1.33 -1.09 -0.05; Mo(s) -2.01 1.83 -0.07; Mo(s) -2.91 -2.66 -0.02"}}, "run_times": ["a search for a fragment's poses with the learned potential PET-MAD (86 atoms): 108 s on 16 vCPUs (AMD EPYC).", "a search for a step's saddles with the learned potential PET-MAD (86 atoms): 439 s on 16 vCPUs (AMD EPYC).", "rev-vdW-DF2 search for a saddle and its ends in our DFT code, with the learned potential PET-MAD choosing the steps, 2 runs (86 atoms): 427 to 1,564 s each on 16 vCPUs (AMD EPYC, Intel Xeon).", "rev-vdW-DF2 relaxation of a slab in our DFT code (84 atoms): 23 s on 16 vCPUs (AMD EPYC).", "rev-vdW-DF2 single point on a slab in our DFT code, with a search for lower electronic states, 3 runs (84 to 86 atoms): 35 to 356 s each on 16 vCPUs (AMD EPYC, Intel Xeon).", "r²SCAN+rVV10 single point on a slab in our DFT code, with a search for lower electronic states, 2 runs (84 to 86 atoms): 251 to 279 s each on 16 vCPUs (Intel Xeon).", "optB88-vdW single point on a slab in our DFT code, with a search for lower electronic states, 2 runs (84 to 86 atoms): 41 to 63 s each on 16 vCPUs (AMD EPYC, Intel Xeon).", "RPBE single point on a slab in our DFT code, with a search for lower electronic states, 2 runs (84 to 86 atoms): 43 to 101 s each on 16 vCPUs (Intel Xeon).", "searches for saddles and their ends with a learned potential, and not DFT (86 atoms): 19 s on one shared H100.", "rev-vdW-DF2 force constants of an adsorbate by finite differences in our DFT code (86 atoms): 147 s on 16 vCPUs (AMD EPYC)."]}